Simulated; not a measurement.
{"series": "On NiCl₂(10-14) with one added NiCl₂ unit, one Ni atom takes one CH₃ after another", "what_changes": "their number", "about": "These values are gathered from the members' own records, and the series may have further members that aren't given here. A pair of members is compared in the methods that have both. The methods disagree on it if two put it in opposite orders, each by more than any stated margin, and it's otherwise too close to tell if one is within that margin. Signs are counted likewise. A percentage is null where the mean size is within the margin. Agreement between methods doesn't show that they're right.", "quantities": [{"quantity": "the energy to take up the last ligand from its acid, in eV", "methods_and_checks": ["A model of a step in thermal atomic layer etching. Materials and reagents are varied systematically, so this pair needn't be a known or workable etch. Each value is the energy of its equation's right side less the left, so a large positive one is a very unfavourable step. What isn't in square brackets is a gas. Each gas is the one written molecule, though some would condense or form dimers, as those of Al and Ga do strongly. Plane-wave PAW DFT, with no zero-point terms. Learned potentials proposed the structures, r²SCAN+rVV10 converged them, and any other method is a single point on those. RPBE has no dispersion term, so can put a state that dispersion binds, as it does a large adsorbed molecule, far too high. This sort missed our check against the temperatures at which chlorosilanes and TiCl₄ begin to etch fluoride powders, which tests only an order. Over 17 cases, the energy of an atom's whole removal from one flat face in r²SCAN+rVV10 put 28 of 38 like pairs (74%) in the measured order, where the mark was 75% and chance gives 50%. Those cases rest on seven slabs, and no other ligand or sort of surface was tested. With two or more ligands on the atom, one search alone can miss a far lower form. "], "members": [{"member": "1", "note": "[surface] + CH₄ → [Ni with 1 CH₃] + HCl. It starts from a rebuilt surface, 0.07 eV below the prepared one in r²SCAN+rVV10, in which the Ni atom has moved 2.9 Å and has 4 Cl as neighbours. In r²SCAN+rVV10 another spin of the surface lies within 0.3 eV, which the other methods didn't calculate and may prefer. With 1 CH₃, the Ni atom has moved 2.6 Å from its place in the rebuilt surface. The Ni ion's spin changes, on which methods differ much. HSE06-D3(BJ), RPBE and rev-vdW-DF2 are less sure here.", "r²SCAN+rVV10": 1.82, "HSE06-D3(BJ)": 2.27, "rev-vdW-DF2": 0.89, "RPBE": 0.98}, {"member": "2", "note": "[Ni with 1 CH₃] + CH₄ → [Ni with 2 CH₃] + HCl. It starts from a rebuilt surface, 0.07 eV below the prepared one in r²SCAN+rVV10, in which the Ni atom has moved 2.9 Å and has 4 Cl as neighbours. In r²SCAN+rVV10 another spin of the surface lies within 0.3 eV, which the other methods didn't calculate and may prefer. With 1 CH₃, the Ni atom has moved 2.6 Å from its place in the rebuilt surface. With 2 CH₃, the Ni atom has moved 2.1 Å from its place in the rebuilt surface. HSE06-D3(BJ) and rev-vdW-DF2 are less sure here.", "r²SCAN+rVV10": 1.41, "HSE06-D3(BJ)": 1.46, "rev-vdW-DF2": 1.23, "RPBE": 1.21}], "agreement": {"margin": 0.03, "all methods but RPBE": {"on_each_member's_sign": {"agree": 2, "disagree": 0}, "on_each_pair's_order": {"agree": 0, "disagree": 1}}, "all methods": {"on_each_member's_sign": {"agree": 2, "disagree": 0}, "on_each_pair's_order": {"agree": 0, "disagree": 1}}, "HSE06-D3(BJ) against r²SCAN+rVV10": {"on_each_member's_sign": {"agree": 2, "disagree": 0}, "on_each_pair's_order": {"agree": 1, "disagree": 0}, "mean_difference": 0.25, "mean_absolute_difference_as_percent_of_the_mean_size": 15.5, "mean_absolute_difference_in_changes_between_members_as_percent_of_their_mean_size": 97.6}, "rev-vdW-DF2 against r²SCAN+rVV10": {"on_each_member's_sign": {"agree": 2, "disagree": 0}, "on_each_pair's_order": {"agree": 0, "disagree": 1}, "mean_difference": -0.555, "mean_absolute_difference_as_percent_of_the_mean_size": 34.4, "mean_absolute_difference_in_changes_between_members_as_percent_of_their_mean_size": 182.9}, "RPBE against r²SCAN+rVV10": {"on_each_member's_sign": {"agree": 2, "disagree": 0}, "on_each_pair's_order": {"agree": 0, "disagree": 1}, "mean_difference": -0.52, "mean_absolute_difference_as_percent_of_the_mean_size": 32.2, "mean_absolute_difference_in_changes_between_members_as_percent_of_their_mean_size": 156.1}}}, {"quantity": "the energy for the atom to leave with its ligands, in eV", "methods_and_checks": ["A model of a step in thermal atomic layer etching. Materials and reagents are varied systematically, so this pair needn't be a known or workable etch. Each value is the energy of its equation's right side less the left, so a large positive one is a very unfavourable step. What isn't in square brackets is a gas. Each gas is the one written molecule, though some would condense or form dimers, as those of Al and Ga do strongly. Plane-wave PAW DFT, with no zero-point terms. Learned potentials proposed the structures, r²SCAN+rVV10 converged them, and any other method is a single point on those. RPBE has no dispersion term, so can put a state that dispersion binds, as it does a large adsorbed molecule, far too high. This sort missed our check against the temperatures at which chlorosilanes and TiCl₄ begin to etch fluoride powders, which tests only an order. Over 17 cases, the energy of an atom's whole removal from one flat face in r²SCAN+rVV10 put 28 of 38 like pairs (74%) in the measured order, where the mark was 75% and chance gives 50%. Those cases rest on seven slabs, and no other ligand or sort of surface was tested. With two or more ligands on the atom, one search alone can miss a far lower form. "], "members": [{"member": "1", "note": "[Ni with 1 CH₃] → [vacancy] + NiCl(CH₃). It starts from a rebuilt surface, 0.07 eV below the prepared one in r²SCAN+rVV10, in which the Ni atom has moved 2.9 Å and has 4 Cl as neighbours. In r²SCAN+rVV10 another spin of the surface lies within 0.3 eV, which the other methods didn't calculate and may prefer. With 1 CH₃, the Ni atom has moved 2.6 Å from its place in the rebuilt surface. The Ni ion's spin changes, on which methods differ much. HSE06-D3(BJ) and rev-vdW-DF2 are less sure here.", "r²SCAN+rVV10": 1.58, "HSE06-D3(BJ)": 0.97, "rev-vdW-DF2": 1.99, "RPBE": 0.96}, {"member": "2", "note": "[Ni with 2 CH₃] → [vacancy] + Ni(CH₃)₂. It starts from a rebuilt surface, 0.07 eV below the prepared one in r²SCAN+rVV10, in which the Ni atom has moved 2.9 Å and has 4 Cl as neighbours. With 2 CH₃, the Ni atom has moved 2.1 Å from its place in the rebuilt surface. In r²SCAN+rVV10 another spin of Ni(CH₃)₂ lies within 0.3 eV, which the other methods didn't calculate and may prefer. rev-vdW-DF2 is less sure here.", "r²SCAN+rVV10": 1.95, "HSE06-D3(BJ)": 1.55, "rev-vdW-DF2": 1.83, "RPBE": 1.05}], "agreement": {"margin": 0.03, "all methods but RPBE": {"on_each_member's_sign": {"agree": 2, "disagree": 0}, "on_each_pair's_order": {"agree": 0, "disagree": 1}}, "all methods": {"on_each_member's_sign": {"agree": 2, "disagree": 0}, "on_each_pair's_order": {"agree": 0, "disagree": 1}}, "HSE06-D3(BJ) against r²SCAN+rVV10": {"on_each_member's_sign": {"agree": 2, "disagree": 0}, "on_each_pair's_order": {"agree": 1, "disagree": 0}, "mean_difference": -0.505, "mean_absolute_difference_as_percent_of_the_mean_size": 28.6, "mean_absolute_difference_in_changes_between_members_as_percent_of_their_mean_size": 56.8}, "rev-vdW-DF2 against r²SCAN+rVV10": {"on_each_member's_sign": {"agree": 2, "disagree": 0}, "on_each_pair's_order": {"agree": 0, "disagree": 1}, "mean_difference": 0.145, "mean_absolute_difference_as_percent_of_the_mean_size": 15.0, "mean_absolute_difference_in_changes_between_members_as_percent_of_their_mean_size": 143.2}, "RPBE against r²SCAN+rVV10": {"on_each_member's_sign": {"agree": 2, "disagree": 0}, "on_each_pair's_order": {"agree": 1, "disagree": 0}, "mean_difference": -0.76, "mean_absolute_difference_as_percent_of_the_mean_size": 43.1, "mean_absolute_difference_in_changes_between_members_as_percent_of_their_mean_size": 75.7}}}, {"quantity": "the energy of the whole removal from this site, in eV", "methods_and_checks": ["A model of a step in thermal atomic layer etching. Materials and reagents are varied systematically, so this pair needn't be a known or workable etch. Each value is the energy of its equation's right side less the left, so a large positive one is a very unfavourable step. What isn't in square brackets is a gas. Each gas is the one written molecule, though some would condense or form dimers, as those of Al and Ga do strongly. Plane-wave PAW DFT, with no zero-point terms. Learned potentials proposed the structures, r²SCAN+rVV10 converged them, and any other method is a single point on those. RPBE has no dispersion term, so can put a state that dispersion binds, as it does a large adsorbed molecule, far too high. This sort missed our check against the temperatures at which chlorosilanes and TiCl₄ begin to etch fluoride powders, which tests only an order. Over 17 cases, the energy of an atom's whole removal from one flat face in r²SCAN+rVV10 put 28 of 38 like pairs (74%) in the measured order, where the mark was 75% and chance gives 50%. Those cases rest on seven slabs, and no other ligand or sort of surface was tested. With two or more ligands on the atom, one search alone can miss a far lower form. "], "members": [{"member": "1", "note": "[surface] + CH₄ → [vacancy] + NiCl(CH₃) + HCl. It starts from a rebuilt surface, 0.07 eV below the prepared one in r²SCAN+rVV10, in which the Ni atom has moved 2.9 Å and has 4 Cl as neighbours. RPBE and rev-vdW-DF2 are less sure here.", "r²SCAN+rVV10": 3.41, "HSE06-D3(BJ)": 3.24, "rev-vdW-DF2": 2.87, "RPBE": 1.93, "ωB97M-V": 3.28}, {"member": "2", "note": "[surface] + 2 CH₄ → [vacancy] + Ni(CH₃)₂ + 2 HCl. It starts from a rebuilt surface, 0.07 eV below the prepared one in r²SCAN+rVV10, in which the Ni atom has moved 2.9 Å and has 4 Cl as neighbours. In r²SCAN+rVV10 another spin of Ni(CH₃)₂ lies within 0.3 eV, which the other methods didn't calculate and may prefer. The Ni ion's spin changes, on which methods differ much. RPBE and rev-vdW-DF2 are less sure here.", "r²SCAN+rVV10": 5.19, "HSE06-D3(BJ)": 5.28, "rev-vdW-DF2": 3.94, "RPBE": 3.24, "ωB97M-V": 5.3}], "agreement": {"margin": 0.03, "all methods but RPBE": {"on_each_member's_sign": {"agree": 2, "disagree": 0}, "on_each_pair's_order": {"agree": 1, "disagree": 0}}, "all methods": {"on_each_member's_sign": {"agree": 2, "disagree": 0}, "on_each_pair's_order": {"agree": 1, "disagree": 0}}, "HSE06-D3(BJ) against r²SCAN+rVV10": {"on_each_member's_sign": {"agree": 2, "disagree": 0}, "on_each_pair's_order": {"agree": 1, "disagree": 0}, "mean_difference": -0.04, "mean_absolute_difference_as_percent_of_the_mean_size": 3.0, "mean_absolute_difference_in_changes_between_members_as_percent_of_their_mean_size": 14.6}, "rev-vdW-DF2 against r²SCAN+rVV10": {"on_each_member's_sign": {"agree": 2, "disagree": 0}, "on_each_pair's_order": {"agree": 1, "disagree": 0}, "mean_difference": -0.895, "mean_absolute_difference_as_percent_of_the_mean_size": 20.8, "mean_absolute_difference_in_changes_between_members_as_percent_of_their_mean_size": 39.9}, "ωB97M-V against r²SCAN+rVV10": {"on_each_member's_sign": {"agree": 2, "disagree": 0}, "on_each_pair's_order": {"agree": 1, "disagree": 0}, "mean_difference": -0.01, "mean_absolute_difference_as_percent_of_the_mean_size": 2.8, "mean_absolute_difference_in_changes_between_members_as_percent_of_their_mean_size": 13.5}, "RPBE against r²SCAN+rVV10": {"on_each_member's_sign": {"agree": 2, "disagree": 0}, "on_each_pair's_order": {"agree": 1, "disagree": 0}, "mean_difference": -1.72, "mean_absolute_difference_as_percent_of_the_mean_size": 39.9, "mean_absolute_difference_in_changes_between_members_as_percent_of_their_mean_size": 26.4}}}, {"quantity": "the energy of the whole removal from the bulk crystal, in eV", "methods_and_checks": ["A model of a step in thermal atomic layer etching. Materials and reagents are varied systematically, so this pair needn't be a known or workable etch. Each value is the energy of its equation's right side less the left, so a large positive one is a very unfavourable step. What isn't in square brackets is a gas. Each gas is the one written molecule, though some would condense or form dimers, as those of Al and Ga do strongly. Plane-wave PAW DFT, with no zero-point terms. Learned potentials proposed the structures, r²SCAN+rVV10 converged them, and any other method is a single point on those. RPBE has no dispersion term, so can put a state that dispersion binds, as it does a large adsorbed molecule, far too high. This sort missed our check against the temperatures at which chlorosilanes and TiCl₄ begin to etch fluoride powders, which tests only an order. Over 17 cases, the energy of an atom's whole removal from one flat face in r²SCAN+rVV10 put 28 of 38 like pairs (74%) in the measured order, where the mark was 75% and chance gives 50%. Those cases rest on seven slabs, and no other ligand or sort of surface was tested. With two or more ligands on the atom, one search alone can miss a far lower form. "], "members": [{"member": "1", "note": "[Ni's share of the crystal] + CH₄ → NiCl(CH₃) + HCl.", "r²SCAN+rVV10": 4.48, "HSE06-D3(BJ)": 4.36, "rev-vdW-DF2": 3.87, "RPBE": 2.69, "ωB97M-V": 4.4}, {"member": "2", "note": "[Ni's share of the crystal] + 2 CH₄ → Ni(CH₃)₂ + 2 HCl. In r²SCAN+rVV10 another spin of Ni(CH₃)₂ lies within 0.3 eV, which the other methods didn't calculate and may prefer. The Ni ion's spin changes, on which methods differ much.", "r²SCAN+rVV10": 6.26, "HSE06-D3(BJ)": 6.4, "rev-vdW-DF2": 4.94, "RPBE": 3.99, "ωB97M-V": 6.43}], "agreement": {"margin": 0.03, "all methods but RPBE": {"on_each_member's_sign": {"agree": 2, "disagree": 0}, "on_each_pair's_order": {"agree": 1, "disagree": 0}}, "all methods": {"on_each_member's_sign": {"agree": 2, "disagree": 0}, "on_each_pair's_order": {"agree": 1, "disagree": 0}}, "HSE06-D3(BJ) against r²SCAN+rVV10": {"on_each_member's_sign": {"agree": 2, "disagree": 0}, "on_each_pair's_order": {"agree": 1, "disagree": 0}, "mean_difference": 0.01, "mean_absolute_difference_as_percent_of_the_mean_size": 2.4, "mean_absolute_difference_in_changes_between_members_as_percent_of_their_mean_size": 14.6}, "rev-vdW-DF2 against r²SCAN+rVV10": {"on_each_member's_sign": {"agree": 2, "disagree": 0}, "on_each_pair's_order": {"agree": 1, "disagree": 0}, "mean_difference": -0.965, "mean_absolute_difference_as_percent_of_the_mean_size": 18.0, "mean_absolute_difference_in_changes_between_members_as_percent_of_their_mean_size": 39.9}, "ωB97M-V against r²SCAN+rVV10": {"on_each_member's_sign": {"agree": 2, "disagree": 0}, "on_each_pair's_order": {"agree": 1, "disagree": 0}, "mean_difference": 0.045, "mean_absolute_difference_as_percent_of_the_mean_size": 2.3, "mean_absolute_difference_in_changes_between_members_as_percent_of_their_mean_size": 14.0}, "RPBE against r²SCAN+rVV10": {"on_each_member's_sign": {"agree": 2, "disagree": 0}, "on_each_pair's_order": {"agree": 1, "disagree": 0}, "mean_difference": -2.03, "mean_absolute_difference_as_percent_of_the_mean_size": 37.8, "mean_absolute_difference_in_changes_between_members_as_percent_of_their_mean_size": 27.0}}}]}